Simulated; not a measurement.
{"fragment": "CHOH", "formula": "CH2O", "covered_by": "cymene*, 1 in the cell, or 0.6 a nm²", "abbreviations": {"cymene": "p-cymene, C10H14"}, "face": "Ru(0001)", "about": "Part of a network of reactions for the thermal atomic layer deposition of Ru on itself. The slab was cut from the crystal at rev-vdW-DF2's lattice (a = 2.711, c = 4.276 Å), and is 6.4 Å thick, with its lowest 50% of atoms held. In rev-vdW-DF2's tests of this slab with Cl, CO and an adatom, a finer k-mesh than the energies' moved an energy of adsorption by up to 0.01 eV (0.5%), a wider cell (where the site was the same) by 0.01 eV (0.6%), and more held layers by 0.07 eV (3.3%), where the percentages are of those energies' mean size.", "method": "Plane-wave PAW DFT in our DFT code. rev-vdW-DF2 made the structures and vibrations, from starts that learned potentials proposed, and r²SCAN+rVV10, optB88-vdW and RPBE are single points on those structures. optB88-vdW is close kin to rev-vdW-DF2, so their agreement shows little. RPBE has no dispersion, so it binds large fragments too weakly, to the slab and to each other. A star marks what is adsorbed. Energies are electronic, with no zero-point energy unless they say so. PET-MAD ran with D3 dispersion. The slab is Ru100, with its lowest 50 atoms held, in a cell of 1.59 nm² by 25 Å, with a dipole correction. Its k-mesh is 2×2 shifted for structures and 3×3 shifted for energies, which are extrapolated from a Gaussian smearing of 0.2 eV. Each energy had a search for lower electronic states. rev-vdW-DF2's also tested for a magnet, and the other methods have spin only where it found one. In a bond or a structure the slab's atoms are marked (s) and the layer's (l), and z is from the slab's highest atom under the layer alone. Atoms count as bonded within 1.22 times the sum of their covalent radii plus 0.1 Å, and hollows of different stacking aren't told apart. Wavenumbers are with the slab held still, so by the reduced mass the stretch of a bond to one of its atoms is too low, by up to about half where that atom is much the lighter. The layer is held still too, so the stretch of a heavy atom's bond to one of its light atoms can be several times too low. The layer's copies are spectators, and whatever the equation names is added to them. Every structure has that same count, which stay whole on the slab but are arranged anew, and its energy is taken against the layer alone, as its own search arranged it, which needn't be the lowest way. What is added can squeeze the spectators into the rest of a small cell, which can cost more than on a wide face at this coverage. Only a metal atom that is added, bare or in a complex, may bond to spectators, and not if one of its ligands is their like. Any other bond to one counts as another species, and so as another step. Whether such a layer would form, or last at a process's temperature, isn't tested here.", "the_layer_alone_in_rev-vdW-DF2": {"copies_by_their_bonds": {"C to 1 Ru (×5); H to 1 Ru": 1}}, "known_errors": ["Against 9 binding energies of H, O and small molecules on Ru, Rh and Ir, derived from measurements, the mean absolute error was 0.33 eV (29% of the mean size) in rev-vdW-DF2, 0.49 (43%) in r²SCAN+rVV10, 0.33 (29%) in optB88-vdW and 0.29 (25%) in RPBE. In rev-vdW-DF2, all of them were too strong. RPBE's error is mostly that of NH₃ and two alkanes, which it binds too weakly or not at all. In rev-vdW-DF2, 7 differences between them of over 0.2 eV (0.61 on average) were 25% off, and 100% had the right sign. So rev-vdW-DF2 missed our pass mark (0.2 eV and 25%, with differences under 50% off and 85% right in sign). Trends between faces are barely tested. No measured case had a halogen, a precursor or a large ligand, or was on Mo or a compound.", "That check is of clean faces. Among spectators only two values were checked, water's binding among O on Ru and CO's barrier to burning among O on Rh (with 0.44 of a layer, against the measured 0.5), and the mean absolute error was 0.18 eV (20% of the mean size) in rev-vdW-DF2, 0.33 (37%) in r²SCAN+rVV10, 0.18 (21%) in optB88-vdW and 0.27 (30%) in RPBE. These are too few for a pass.", "A lower arrangement may exist. A fragment that is no step's reactant has seldom had such a start.", "Of 161 random states and tops on covered faces, a search twice as long from another seed found one lower by over 0.1 eV for 29 (18%), by 1.12 eV at most, and only a higher one for 25. It found one for 1 of the 2 that had none.", "In 14 random cases with no spin in the narrower cells, VASP's r²SCAN+rVV10 gave the saddles' heights over their two ends within 0.008 eV of this program's on average (1.0% of their mean size), and 0.04 eV at worst."], "search": "The learned potential PET-MAD relaxed 73 starts, and then 32 changes to the lowest. Some were set aside, as it broke up (3 starts); it bonded to a spectator (1 start). Another learned potential relaxed the lowest again. DFT relaxed 4 of the proposed structures.", "reaction": "CH4(g) + H2O(g) → CHOH* + 2 H2(g)", "its_energy_eV": {"covered": {"rev-vdW-DF2": 1.29, "r²SCAN+rVV10": 1.35, "optB88-vdW": 1.29, "RPBE": 2.15, "range": "0.86 eV, 57% of their mean size (0.06 eV without RPBE)", "signs": "agree"}, "clean": {"rev-vdW-DF2": 1.15, "r²SCAN+rVV10": 1.19, "optB88-vdW": 1.17, "RPBE": 1.98}}, "rise_from_the_clean_face_eV": {"rev-vdW-DF2": 0.14, "r²SCAN+rVV10": 0.16, "optB88-vdW": 0.13, "RPBE": 0.17, "range": "0.04 eV, 27% of their mean size (0.03 eV without RPBE)", "signs": "agree"}, "in_rev-vdW-DF2": {"bonded": "C to 2 Ru; O to 1 Ru", "bonded_on_the_clean_face": "C to 2 Ru; O to 1 Ru", "bonds_to_the_slab_Å": {"C1–Ru(s)": [2.06, 2.08], "O3–Ru(s)": [2.22]}, "own_bonds_Å": {"C1–H2": 1.1, "C1–O3": 1.48, "O3–H4": 0.98}, "bader_charge_e": -0.43, "bader_charges_e": {"C1": -0.0, "H2": 0.03, "O3": -1.01, "H4": 0.55}, "work_function_eV": {"the_layer_alone": 4.25, "with_it": 4.1}, "wavenumbers_cm-1": "171 190 321 379 503 535 605 759 1079 1199 2916 3495", "to_the_nearest_spectators_Å": ["H2–H(l) 2.44"], "structure_Å": "C1 0.00 0.00 1.55; H2 -0.58 0.33 2.42; O3 1.22 -0.67 2.05; H4 0.96 -1.53 2.44; Ru(s) -0.96 -1.05 0.03; Ru(s) 0.41 1.32 0.02; Ru(s) 1.81 -1.07 -0.05; H(l) -2.48 1.86 2.62"}, "notes": ["Some of the clean face's values are from a cell of another width."], "doubts": ["Some of these results are doubtful; see the notes after them."], "notes_on_the_results": {"doubts": ["In rev-vdW-DF2 3 of 4 starts of CHOH* didn't stay as they were. The lowest of those became COH* + H*, 1.03 eV below the given state, which may be short-lived.", "In rev-vdW-DF2 1 of 4 starts of CHOH* on the clean face didn't stay as they were. The lowest of those became COH* + H*, 0.90 eV below the given state, which may be short-lived."]}, "run_times": ["a search for a fragment's layers with the learned potential PET-MAD (244 atoms): 3,726 s on 16 vCPUs (AMD EPYC).", "anneals by molecular dynamics, and relaxations with a learned potential, and not DFT (124 atoms): 136 s on one shared H100.", "relaxations with a learned potential, and not DFT, 2 runs (124 to 128 atoms): 2 to 3 s each on one shared H100.", "rev-vdW-DF2 relaxation of a slab in our DFT code, 9 runs (124 to 128 atoms): 252 to 791 s each on 16 vCPUs (AMD EPYC, Intel Xeon).", "a run of our DFT code that needed more memory (124 atoms): 637 s on 16 vCPUs (AMD EPYC).", "rev-vdW-DF2 single point on a slab in our DFT code, with a search for lower electronic states (124 atoms): 344 s on 32 vCPUs (AMD EPYC).", "a search for a fragment's poses with the learned potential PET-MAD (104 atoms): 357 s on 16 vCPUs (Intel Xeon).", "a search for a fragment's poses among spectators with the learned potential PET-MAD (128 atoms): 757 s on 16 vCPUs (Intel Xeon).", "r²SCAN+rVV10 single point on a slab in our DFT code, with a search for lower electronic states, 2 runs (124 to 128 atoms): 345 to 581 s each on 16 vCPUs (AMD EPYC, Intel Xeon).", "optB88-vdW single point on a slab in our DFT code, with a search for lower electronic states, 2 runs (124 to 128 atoms): 95 to 640 s each on 16 vCPUs (AMD EPYC, Intel Xeon).", "RPBE single point on a slab in our DFT code, with a search for lower electronic states, 2 runs (124 to 128 atoms): 77 to 310 s each on 16 vCPUs (AMD EPYC, Intel Xeon).", "rev-vdW-DF2 single point on a slab in our DFT code, with a search for lower electronic states, 2 runs (124 to 128 atoms): 85 to 2,270 s each on 16 vCPUs (AMD EPYC, Intel Xeon).", "rev-vdW-DF2 force constants of an adsorbate by finite differences in our DFT code (128 atoms): 1,543 s on 16 vCPUs (Intel Xeon)."]}